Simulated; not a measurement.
{"formula": "Sc2Pd2Ga3Al", "space_group": "Cm", "property": "relaxed structure and formation energy", "method": {"name": "r²SCAN", "program": "dft", "known_error": "On alloys and other crystals with few anions or none in our tests, it missed measured formation enthalpies by 0.05 eV per atom and volumes by 1.5% on average. Its competing phases and elements may have used any of our builds. Put on one zero, their energies agreed within 0.13 meV per atom in nine of ten, but about one magnetic run in fifty ended in another state."}, "notes": ["A learned potential took the relaxation's first steps, and DFT finished it. No distortion of lower symmetry was looked for, except any that an order of spins or orbitals brings, so the crystal may be unstable against one.", "The hull is built from a list of measured and predicted phases of these elements, in the same method. Most of those were relaxed by a learned potential and then loosely by DFT, which in a few left the potential's cell as it was.", "In our tests the cohesive energies of 22 transition metals missed by 0.4 eV per atom on average, and a compound carries its elements' errors in proportion.", "The states at the Fermi level are averaged over about 0.1 eV.", "A label such as Sc1 counts that element's sites, in the structure's order.", "Our list of phases has no other structure of this formula, so none was compared."], "values": {"formation_energy_eV_per_atom": -0.799, "energy_above_hull_meV_per_atom": 44, "cohesive_energy_eV_per_atom": 4.34, "band_gap_eV": 0.0, "states_at_fermi_level_per_eV_per_atom": 0.4, "unenhanced_sommerfeld_coefficient_mJ_per_K2_per_mol_of_atoms": 0.93, "density_g_per_cm3": 6.63, "volume_Å3_per_atom": 16.87, "magnetic_order": "none", "dimensions_of_bonding": 3, "is_polar": true, "nearest_neighbours_Å": {"Pd–Al": 2.52, "Pd–Ga": 2.54, "Sc–Pd": 2.77}, "neighbours": {"Sc1": "3 Pd (1 at 2.77 and 2 at 2.99 Å), 7 Ga (4 at 2.92, 1 at 3.13 and 2 at 3.22 Å), 3 Al (1 at 3.07 and 2 at 3.26 Å) and 2 Sc at 3.60 and 3.66 Å [2 more Pd at 3.46 to 3.50 Å]", "Sc2": "3 Pd (1 at 2.80 and 2 at 2.97 Å), 8 Ga at 2.88 to 3.23 Å, 2 Al at 2.97 Å and 2 Sc at 3.60 and 3.66 Å [2 more Pd at 3.42 to 3.51 Å]", "Pd1": "4 Ga (1 at 2.56, 1 at 2.57 and 2 at 2.59 Å), 2 Al at 2.57 Å and 3 Sc (1 at 2.77 and 2 at 2.99 Å)", "Pd2": "1 Al at 2.52 Å, 5 Ga (1 at 2.54, 2 at 2.59 and 2 at 2.61 Å) and 3 Sc (1 at 2.80 and 2 at 2.97 Å)", "Ga1": "3 Pd (1 at 2.57 and 2 at 2.59 Å), 2 Ga at 2.58 and 2.62 Å and 5 Sc (2 at 2.92, 1 at 3.10 and 2 at 3.21 Å)", "Ga2 and Ga3": "3 Pd at 2.54 to 2.61 Å, 1 Ga at 2.58 to 2.62 Å, 1 Al at 2.60 to 2.66 Å and 5 Sc at 2.88 to 3.23 Å [more Al from 3.20 Å]", "Al": "3 Pd (1 at 2.52 and 2 at 2.57 Å), 2 Ga at 2.60 and 2.66 Å and 5 Sc (2 at 2.97, 1 at 3.07 and 2 at 3.26 Å) [2 more Ga at 3.20 Å]"}, "shortest_distances_of_other_pairs_Å": {"Pd–Pd": 3.98}, "lowest_mixture_of_other_formulas": [{"formula": "Sc3PdGa5", "space_group": "P-62m", "share_of_atoms": 0.562, "formation_energy_eV_per_atom": -0.79, "structure_is_by_analogy": true}, {"formula": "PdAl", "space_group": "P2_13", "share_of_atoms": 0.25, "formation_energy_eV_per_atom": -0.926, "structure_is_from": "the Materials Project"}, {"formula": "ScPdGa", "space_group": "Pnma", "share_of_atoms": 0.188, "formation_energy_eV_per_atom": -0.892, "structure_is_from": "the Materials Project"}], "energy_above_that_mixture_meV_per_atom": 44}, "structure": {"cell": {"a": 9.777, "b": 4.234, "c": 6.521, "beta": 90.33}, "sites": [["Sc", "2a", 0, 0, 0], ["Sc", "2a", 0.1626, 0, 0.5065], ["Pd", "2a", 0.2834, 0, 0.0002], ["Pd", "2a", 0.8762, 0, 0.5025], ["Ga", "2a", 0.453, 0, 0.7003], ["Ga", "2a", 0.4534, 0, 0.2993], ["Ga", "2a", 0.7085, 0, 0.7992], ["Al", "2a", 0.7165, 0, 0.1985]], "relaxed_in": "r²SCAN", "before_relaxation": {"source": "a calculated one from the Open Quantum Materials Database", "space_group": "Cm", "cell": {"a": 9.85, "b": 4.249, "c": 6.584, "beta": 90.3}, "sites": [["Sc", "2a", 0, 0, 0], ["Sc", "2a", 0.1598, 0, 0.5044], ["Pd", "2a", 0.2829, 0, 0.0015], ["Pd", "2a", 0.8738, 0, 0.5016], ["Ga", "2a", 0.4504, 0, 0.7012], ["Ga", "2a", 0.4533, 0, 0.2992], ["Ga", "2a", 0.7074, 0, 0.7992], ["Al", "2a", 0.7155, 0, 0.1981]]}}, "notes_on_the_results": {"notes": ["The formation energy is relative to hcp Sc (ferromagnetic in r²SCAN, unlike the real metal; the moments lower that metal by about 40 meV per Sc atom), fcc Pd (ferromagnetic in r²SCAN, unlike the real metal; the moments lower that metal by about 10 meV per Pd atom), α-Ga and fcc Al.", "No lower state came from starting with parallel or opposed spins."]}, "run_times": {"relaxation_and_ground_state": ["The learned potential PET-MAD, first guess at the structure, which DFT may not use (8 atoms): 11 s on 4 vCPUs (AMD EPYC).", "r²SCAN single point, 7 runs (8 atoms): from 14 s (240 k-points, light settings) to 33 s (240 k-points, spin-polarised, light settings) on 4 vCPUs (AMD EPYC), summing to 2.8 min.", "r²SCAN single point, 5 runs: from 14 s (8 atoms, 648 k-points) to 32 s (16 atoms, 144 k-points, spin-polarised, light settings) on 16 vCPUs (AMD EPYC), summing to 1.9 min.", "r²SCAN relaxation, 2 runs (8 atoms): 14 s (288 k-points, 5 steps) and 18 s (648 k-points, 3 steps) on 16 vCPUs (AMD EPYC).", "r²SCAN single point with band energies (8 atoms, 320 k-points, bands at 424 k-points): 19 s on 16 vCPUs (AMD EPYC).", "Together these used 55 vCPU-minutes."]}}